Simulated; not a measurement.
{"series": "Bi on As's site in different crystals, at a charge of 0, as a scatterer of heat", "what_changes": "the host, in order of its own conductivity", "about": "These values are gathered from the members' own records, and the series may have further members that aren't given here. A pair of members is compared in the methods that have both. The methods disagree on it if two put it in opposite orders, each by more than any stated margin, and it's otherwise too close to tell if one is within that margin. Signs are counted likewise. A percentage is null where the mean size is within the margin. Agreement between methods doesn't show that they're right.", "quantities": [{"quantity": "the thermal resistivity that 1e20 defects per cm³ add at 300 K, in m K/kW", "methods_and_checks": ["Each value is from VASP's force constants in that method, our T-matrix for one defect, and phono3py's Boltzmann equation, with our own sum over the three lowest branches. HSE06 and PBEsol take part of their force constants from r²SCAN, so the three aren't independent. Scattering by free carriers is left out, and for dopants that give them the measured added resistivity is typically four times r²SCAN's. For other impurities r²SCAN's is typically off by a factor of 1.6, either way. Both missed our pass mark of 1.5. Defects nearly always lower the conductivity, so the tally of signs says little here."], "members": [{"member": "InAs", "r²SCAN": 29.6, "HSE06": 27.3, "PBEsol": 31.7}, {"member": "GaAs", "r²SCAN": 17.1, "HSE06": 16.4, "PBEsol": 18.8}], "agreement": {"all methods": {"on_each_member's_sign": {"agree": 2, "disagree": 0}, "on_each_pair's_order": {"agree": 1, "disagree": 0}}, "HSE06 against r²SCAN": {"on_each_member's_sign": {"agree": 2, "disagree": 0}, "on_each_pair's_order": {"agree": 1, "disagree": 0}, "mean_difference": -1.5, "mean_absolute_difference_as_percent_of_the_mean_size": 6.4, "mean_absolute_difference_in_changes_between_members_as_percent_of_their_mean_size": 12.8}, "PBEsol against r²SCAN": {"on_each_member's_sign": {"agree": 2, "disagree": 0}, "on_each_pair's_order": {"agree": 1, "disagree": 0}, "mean_difference": 1.9, "mean_absolute_difference_as_percent_of_the_mean_size": 8.1, "mean_absolute_difference_in_changes_between_members_as_percent_of_their_mean_size": 3.2}}}, {"quantity": "the fall in the conductivity, as a mean over directions, at 300 K with 1e20 defects per cm³, in per cent", "methods_and_checks": ["Each value is from VASP's force constants in that method, our T-matrix for one defect, and phono3py's Boltzmann equation, with our own sum over the three lowest branches. HSE06 and PBEsol take part of their force constants from r²SCAN, so the three aren't independent. Scattering by free carriers is left out, and for dopants that give them the measured added resistivity is typically four times r²SCAN's. For other impurities r²SCAN's is typically off by a factor of 1.6, either way. Both missed our pass mark of 1.5. Defects nearly always lower the conductivity, so the tally of signs says little here."], "members": [{"member": "InAs", "r²SCAN": 42.9, "HSE06": 43.7, "PBEsol": 40.6}, {"member": "GaAs", "r²SCAN": 42.5, "HSE06": 43.4, "PBEsol": 41.0}], "agreement": {"margin": 1.0, "all methods": {"on_each_member's_sign": {"agree": 2, "disagree": 0}, "on_each_pair's_order": {"agree": 0, "disagree": 0, "too_close_to_tell": 1}}, "HSE06 against r²SCAN": {"on_each_member's_sign": {"agree": 2, "disagree": 0}, "on_each_pair's_order": {"agree": 0, "disagree": 0, "too_close_to_tell": 1}, "mean_difference": 0.85, "mean_absolute_difference_as_percent_of_the_mean_size": 2.0, "mean_absolute_difference_in_changes_between_members_as_percent_of_their_mean_size": null}, "PBEsol against r²SCAN": {"on_each_member's_sign": {"agree": 2, "disagree": 0}, "on_each_pair's_order": {"agree": 0, "disagree": 0, "too_close_to_tell": 1}, "mean_difference": -1.9, "mean_absolute_difference_as_percent_of_the_mean_size": 4.4, "mean_absolute_difference_in_changes_between_members_as_percent_of_their_mean_size": null}}}, {"quantity": "the guest's mean stiffness against being moved alone, as a change in per cent from that of the atom that it replaces", "methods_and_checks": ["Each value is from VASP's force constants in that method, our T-matrix for one defect, and phono3py's Boltzmann equation, with our own sum over the three lowest branches. HSE06 and PBEsol take part of their force constants from r²SCAN, so the three aren't independent. Scattering by free carriers is left out, and for dopants that give them the measured added resistivity is typically four times r²SCAN's. For other impurities r²SCAN's is typically off by a factor of 1.6, either way. Both missed our pass mark of 1.5."], "members": [{"member": "InAs", "r²SCAN": -5.0, "HSE06": -5.0, "PBEsol": -6.0}, {"member": "GaAs", "r²SCAN": -2.0, "HSE06": -3.0, "PBEsol": -4.0}], "agreement": {"margin": 2.0, "all methods": {"on_each_member's_sign": {"agree": 1, "disagree": 0, "too_close_to_tell": 1}, "on_each_pair's_order": {"agree": 0, "disagree": 0, "too_close_to_tell": 1}}, "HSE06 against r²SCAN": {"on_each_member's_sign": {"agree": 1, "disagree": 0, "too_close_to_tell": 1}, "on_each_pair's_order": {"agree": 0, "disagree": 0, "too_close_to_tell": 1}, "mean_difference": -0.5, "mean_absolute_difference_as_percent_of_the_mean_size": 14.3, "mean_absolute_difference_in_changes_between_members_as_percent_of_their_mean_size": 33.3}, "PBEsol against r²SCAN": {"on_each_member's_sign": {"agree": 1, "disagree": 0, "too_close_to_tell": 1}, "on_each_pair's_order": {"agree": 0, "disagree": 0, "too_close_to_tell": 1}, "mean_difference": -1.5, "mean_absolute_difference_as_percent_of_the_mean_size": 42.9, "mean_absolute_difference_in_changes_between_members_as_percent_of_their_mean_size": 33.3}}}]}